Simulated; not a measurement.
{"formula": "AgMg2InSe4", "space_group": "Cm", "property": "point defect", "of": {"defect": "Se vacancy", "site": ["Se", "2a", 0.413, 0, 0.7843]}, "method": {"name": "DD-RSH-CAM supercell at one k-point, with the atoms held where r²SCAN+rVV10 left them after a search in PBEsol, and corrected for its size", "program": "VASP 6.6.1, with our DFT code for the band gap and the permittivities, and pydefect 0.10.1 for the correction", "known_error": "Seven anion vacancies' levels were 0.2 eV from measured ones on average."}, "notes": ["Only the nearest neighbours are listed, so longer bonds may be left out.", "The remaining notes are on the crystal's structure and ground state.", "r²SCAN+rVV10 puts Cu's and Ag's filled d levels too high, so such a compound's gap is typically 0.6 to 1.1 eV too narrow, and can close."], "caution": "Some of these results are doubtful; see the notes after them.", "structure": {"cell": {"a": 15.444, "b": 4.238, "c": 7.34, "beta": 117.11}, "sites": [["Ag", "2a", 0, 0, 0], ["Mg", "2a", 0.2277, 0, 0.5757], ["Mg", "2a", 0.7388, 0, 0.0929], ["In", "2a", 0.4761, 0, 0.52], ["Se", "2a", 0.1876, 0, 0.2022], ["Se", "2a", 0.413, 0, 0.7843], ["Se", "2a", 0.6687, 0, 0.6945], ["Se", "2a", 0.9296, 0, 0.2799]], "relaxed_in": "r²SCAN+rVV10", "starting_structure": "a calculated one, made by putting other elements into a structure from the Materials Project or the Crystallography Open Database and relaxing it with the learned potential PET-OMat"}, "values": {"host_band_gap_eV": 1.79, "stable_charges": [2, 0], "further_charges_may_be_stable": true, "transition_levels": [{"charges": "+2/0", "above_valence_band_eV": 0.62, "below_conduction_band_eV": 1.17}]}, "ground_state": {"method": "r²SCAN+rVV10", "program": "our DFT code", "energy_above_hull_meV_per_atom": 36, "magnetic_order": "none"}, "notes_on_the_results": {"notes": ["Charges from +2 to 0 were calculated, in a supercell of 48 atoms whose images lie 10.1 Å apart. There, at one mean-value k-point, away from Γ, VASP relaxed nine defect structures with PBEsol, and then, with r²SCAN+rVV10, the best at each charge that the defect held. A relaxation stops, often at its first step in the second functional, once it is predicted to gain under 4 meV more in the first or 8 meV in the second, and that gain is counted. One that runs out of steps may have up to 50 meV left. The size correction (after Kumagai and Oba) uses a static permittivity of 8.3 to 9.8 by axis. Of three sites it is on the one that is lowest at a charge of +2, by 0.22 and 0.79 eV in PBEsol. Its other charges were started only there, and on another site its levels may differ. Of the four sites that Se has, only three were calculated.", "VASP then ran DD-RSH-CAM on three of the defect's structures and on the perfect cell, with the atoms held. Those are the states that were stable in r²SCAN or might become so, and the hybrid hasn't tested any other charge. The valence-band top is the perfect cell's highest level, moved by r²SCAN's step from its k-point to the true top, and the gap of 1.8 eV is DD-RSH-CAM's by our DFT code. DD-RSH-CAM's share of exact exchange falls from 100% at short range to 17% at long range, which is the inverse of the crystal's electronic permittivity, and is half way between at 0.4 Å.", "As the Fermi level rises through the gap, the defect's charge goes from +2 to 0. (+2/0) lies 0.62 eV above the valence-band top and 1.17 eV below the conduction-band bottom. It takes more than one electron at once (negative U), and there the charge +1 lies 0.70 eV higher. No negative state was found to be stable in the gap.", "Counting from the valence-band top, the study from r²SCAN+rVV10's energies, in HSE06's gap of 1.2 eV, has no level in the gap.", "At a charge of +2, one Mg atom nearby moves 1.2 Å away from the site, and then has 4 Se at 2.48 to 2.75 Å. At a charge of 0, one Mg atom nearby moves 1.2 Å away from the site, and then has 4 Se at 2.48 to 2.76 Å.", "No run was made at a negative charge, since the search stops where PBEsol shows no level of the defect's own for more electrons, so such a state isn't ruled out. Not every starting structure settled in the search for a distortion that traps an electron at a charge of +2, so a lower state at a charge of +1 may have been missed."]}, "run_times": {"this_property": ["Our DFT code, r²SCAN DFPT permittivity and Born charges with their ground state (8 atoms, 200 k-points, further k-points of its own for the field's response): 84 s on 16 vCPUs (AMD EPYC).", "Our DFT code, RPA@r²SCAN dielectric matrix at one q-point with its ground state (8 atoms, 4 k-points, 892 empty bands, 150 eV screening cutoff): 14 s on 16 vCPUs (AMD EPYC).", "Our DFT code, DD-RSH-CAM single point (8 atoms, 80 k-points): 2.0 min on 16 vCPUs (AMD EPYC).", "Our DFT code, DD-RSH-CAM's screened stand-in single point with band energies (8 atoms, 80 k-points, bands at 1 k-point): 3.1 min on 16 vCPUs (Intel Xeon).", "Our DFT code, r²SCAN single point, 2 runs (8 atoms): 10 s (48 k-points) and 22 s (200 k-points) on 4 vCPUs (AMD EPYC).", "Our DFT code, r²SCAN single point with band energies (8 atoms, 120 k-points, bands at 146 k-points): 12 s on 16 vCPUs (AMD EPYC).", "Our DFT code, r²SCAN single point with band energies (8 atoms, 120 k-points, bands at 21 k-points): 20 s on 4 vCPUs (AMD EPYC).", "Our DFT code, HSE06 single point with band energies (8 atoms, 80 k-points, bands at 1 k-point): 86 s on 16 vCPUs (AMD EPYC).", "Our DFT code, r²SCAN single point with band energies (8 atoms, 108 k-points, bands at 4 k-points): 17 s on 4 vCPUs (AMD EPYC).", "Our DFT code, r²SCAN DFPT Γ-point phonons, permittivity and Born charges with their ground state (8 atoms, 200 k-points, further k-points of its own for the field's response): 2.0 min on 16 vCPUs (AMD EPYC).", "pydefect, finite-size charge corrections, 13 runs: 2 to 3 s each on 4 vCPUs (AMD EPYC), summing to 31 s.", "Its runs, timed or not, include those on the perfect crystal, and the semilocal search for the defect's structures."]}}